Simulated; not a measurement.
{"formula": "TlTi2Br6", "space_group": "C2/m", "property": "magnetic ground state among collinear orders", "method": {"name": "r²SCAN+U+rVV10 (U = 1.4 eV on Ti)", "program": "dft", "known_error": "On oxides and halides with a U in our tests, it told rightly whether a magnet has a net moment or is an antiferromagnet in 158 of 184, missed measured ordered moments by 0.3 μB on average, and gave an order to 10 of 11 that really have none. Its competing phases and elements may have used any of our builds. Put on one zero, their energies agreed within 0.13 meV per atom in nine of ten, but about one magnetic run in fifty ended in another state."}, "notes": ["The moments are spins alone, and a site's is that within a sphere whose radius is about 0.4 of its atom's shortest bond.", "The values with spin–orbit coupling rest on a further run, with no atom moved and the spins started along c. All the others leave it out.", "In our tests on five chlorides and bromides, the gap in r²SCAN with a U was up to 1.5 eV too narrow.", "With a U, an order of the d orbitals can distort a crystal far more than it really does."], "caution": "Some of these results are doubtful; see the notes after them.", "values": {"magnetic_order": "ferromagnetic", "kind_of_order_is_decided_in_this_method": false, "net_moment_μB_per_formula_unit": 3.0, "magnetisation_T": 0.12, "site_moments_μB": {"Ti": 1.26}, "with_spin_orbit": {"sizes_of_spin_moments_μB": {"Ti": 1.26}, "net_spin_moment_μB_per_formula_unit": 3.0}, "without_it_on_the_same_k_points": {"sizes_of_spin_moments_μB": {"Ti": 1.26}, "net_spin_moment_μB_per_formula_unit": 3.0}, "list_of_orders": [{"order": "spins opposed in none of the Ti–Ti pairs at 3.64 Å, none at 3.99 Å and all at 7.41 Å", "energy_meV_per_magnetic_atom": -0.1}, {"order": "parallel spins", "energy_meV_per_magnetic_atom": 0}, {"order": "spins opposed in none of the Ti–Ti pairs at 3.64 Å, half at 3.99 Å and none at 7.41 Å", "energy_meV_per_magnetic_atom": 1.7}, {"order": "spins opposed in none of the Ti–Ti pairs at 3.64 Å, half at 3.99 Å and all at 7.41 Å", "energy_meV_per_magnetic_atom": 1.8}, {"order": "spins opposed in all of the Ti–Ti pairs at 3.64 Å, half at 3.99 Å and none at 7.41 Å", "energy_meV_per_magnetic_atom": 91}]}, "structure": {"cell": {"a": 6.79, "b": 11.472, "c": 7.412, "beta": 90.59}, "sites": [["Tl", "2a", 0, 0, 0], ["Ti", "4h", 0, 0.3416, 0.5], ["Br", "4i", 0.3735, 0, 0.7236], ["Br", "8j", 0.1724, 0.1767, 0.3029]], "relaxed_in": "r²SCAN+U+rVV10 (U = 1.4 eV on Ti)", "starting_structure": "a calculated one from the Alexandria database"}, "ground_state": {"method": "r²SCAN+U+rVV10", "program": "dft", "energy_above_hull_meV_per_atom": 32}, "notes_on_the_results": {"notes": ["By their coarse meshes of k-points, the list's energies can be several meV off.", "The crystal's relaxation began in space group P-31m with 9 atoms in the primitive cell, and didn't keep that symmetry.", "The magnetic order is undecided, since the lowest states are too close to rank with confidence. One of them has opposed spins and no net moment, and the values are for another.", "No state is clearly lower than this one, of those found from 14 collinear starts. The list's distances and energies, per Ti, are from rougher runs with fewer k-points, on the structure relaxed from parallel spins. With the full k-points, and relaxed only where that promised a gain, the best other state lies 0.1 meV per Ti lower. That is so slight that parallel spins are shown by convention. In the rougher runs, an opposed order at +3.8 meV per Ti has a gap in r²SCAN+U+rVV10 that is 0.16 eV wider than parallel spins'. The list leaves out further states, from +3.8 up.", "The electrons with a U may settle in several states, and this is the lowest that a search found in this cell. The orbitals with a U have less symmetry than the starting structure, and the atoms were free to follow. A run that starts from free atoms' orbitals, with high parallel spins, ends instead in a metal. That lies 26 meV per atom above the lowest state that a search of the orbitals finds, with both on a starting guess that a learned potential had relaxed and DFT hadn't."]}}